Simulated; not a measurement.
{"fragment": "COOH", "formula": "CHO2", "covered_by": "cymene*, 1 in the cell, or 0.6 a nm²", "abbreviations": {"cymene": "p-cymene, C10H14"}, "face": "Ru(10-15)", "about": "Part of a network of reactions for the thermal atomic layer deposition of Ru on itself. The slab was cut from the crystal at rev-vdW-DF2's lattice (a = 2.711, c = 4.276 Å), and is 7.2 Å thick, with its lowest 50% of atoms held. It has narrow (0001) terraces, between steps of both close-packed sorts. In rev-vdW-DF2's tests of this slab with Cl, CO and an adatom, a finer k-mesh than the energies' moved an energy of adsorption by up to 0.01 eV (0.6%), a wider cell (where the site was the same) by 0.01 eV (0.6%), and more held layers by 0.13 eV (7.0%), where the percentages are of those energies' mean size.", "method": "Plane-wave PAW DFT in our DFT code. rev-vdW-DF2 made the structures and vibrations, from starts that learned potentials proposed, and r²SCAN+rVV10, optB88-vdW and RPBE are single points on those structures. optB88-vdW is close kin to rev-vdW-DF2, so their agreement shows little. RPBE has no dispersion, so it binds large fragments too weakly, to the slab and to each other. A star marks what is adsorbed. Energies are electronic, with no zero-point energy unless they say so. PET-MAD ran with D3 dispersion. The slab is Ru100, with its lowest 50 atoms held, in a cell of 1.69 nm² by 25 Å, with a dipole correction. Its k-mesh is 2×2 shifted for structures and 2×2 shifted for energies, which are extrapolated from a Gaussian smearing of 0.2 eV. Each energy had a search for lower electronic states. rev-vdW-DF2's also tested for a magnet, and the other methods have spin only where it found one. In a bond or a structure the slab's atoms are marked (s) and the layer's (l), and z is from the slab's highest atom under the layer alone. Atoms count as bonded within 1.22 times the sum of their covalent radii plus 0.1 Å, and hollows of different stacking aren't told apart. Wavenumbers are with the slab held still, so by the reduced mass the stretch of a bond to one of its atoms is too low, by up to about half where that atom is much the lighter. The layer is held still too, so the stretch of a heavy atom's bond to one of its light atoms can be several times too low. The layer's copies are spectators, and whatever the equation names is added to them. Every structure has that same count, which stay whole on the slab but are arranged anew, and its energy is taken against the layer alone, as its own search arranged it, which needn't be the lowest way. What is added can squeeze the spectators into the rest of a small cell, which can cost more than on a wide face at this coverage. Only a metal atom that is added, bare or in a complex, may bond to spectators, and not if one of its ligands is their like. Any other bond to one counts as another species, and so as another step. Whether such a layer would form, or last at a process's temperature, isn't tested here.", "the_layer_alone_in_rev-vdW-DF2": {"copies_by_their_bonds": {"C to 1 Ru (×5); H to 1 Ru": 1}}, "known_errors": ["Against 9 binding energies of H, O and small molecules on Ru, Rh and Ir, derived from measurements, the mean absolute error was 0.33 eV (29% of the mean size) in rev-vdW-DF2, 0.49 (43%) in r²SCAN+rVV10, 0.33 (29%) in optB88-vdW and 0.29 (25%) in RPBE. In rev-vdW-DF2, all of them were too strong. RPBE's error is mostly that of NH₃ and two alkanes, which it binds too weakly or not at all. In rev-vdW-DF2, 7 differences between them of over 0.2 eV (0.61 on average) were 25% off, and 100% had the right sign. So rev-vdW-DF2 missed our pass mark (0.2 eV and 25%, with differences under 50% off and 85% right in sign). Trends between faces are barely tested. No measured case had a halogen, a precursor or a large ligand, or was on Mo or a compound.", "That check is of clean faces. Among spectators only two values were checked, water's binding among O on Ru and CO's barrier to burning among O on Rh (with 0.44 of a layer, against the measured 0.5), and the mean absolute error was 0.18 eV (20% of the mean size) in rev-vdW-DF2, 0.33 (37%) in r²SCAN+rVV10, 0.18 (21%) in optB88-vdW and 0.27 (30%) in RPBE. These are too few for a pass.", "A lower arrangement may exist. A fragment that is no step's reactant has seldom had such a start.", "Of 161 random states and tops on covered faces, a search twice as long from another seed found one lower by over 0.1 eV for 29 (18%), by 1.12 eV at most, and only a higher one for 25. It found one for 1 of the 2 that had none.", "In 14 random cases with no spin in the narrower cells, VASP's r²SCAN+rVV10 gave the saddles' heights over their two ends within 0.008 eV of this program's on average (1.0% of their mean size), and 0.04 eV at worst."], "search": "The learned potential PET-MAD relaxed 66 starts, and then 32 changes to the lowest. Some were set aside, as it bonded to a spectator (6 starts). Another learned potential relaxed the lowest again. DFT relaxed 4 of the proposed structures.", "reaction": "2 H2O(g) + CH4(g) → COOH* + 3.5 H2(g)", "its_energy_eV": {"covered": {"rev-vdW-DF2": 0.72, "r²SCAN+rVV10": 0.8, "optB88-vdW": 0.65, "RPBE": 1.64, "range": "0.99 eV, 104% of their mean size (0.15 eV without RPBE)", "signs": "agree"}, "clean": {"rev-vdW-DF2": 0.77, "r²SCAN+rVV10": 0.87, "optB88-vdW": 0.69, "RPBE": 1.49}}, "rise_from_the_clean_face_eV": {"rev-vdW-DF2": -0.05, "r²SCAN+rVV10": -0.07, "optB88-vdW": -0.05, "RPBE": 0.15, "range": "0.22 eV, of values near zero (0.02 eV without RPBE)", "signs": "differ, but only by RPBE's"}, "in_rev-vdW-DF2": {"bonded": "O to 1 Ru; C to 2 Ru", "bonded_on_the_clean_face": "O to 1 Ru; C to 1 Ru", "bonds_to_the_slab_Å": {"O1–Ru(s)": [2.12], "C2–Ru(s)": [2.05, 2.46]}, "own_bonds_Å": {"O1–C2": 1.28, "C2–O3": 1.35, "O3–H4": 0.99}, "bader_charge_e": -0.49, "bader_charges_e": {"O1": -1.08, "C2": 1.12, "O3": -1.09, "H4": 0.56}, "work_function_eV": {"the_layer_alone": 4.07, "with_it": 4.31}, "wavenumbers_cm-1": "65 90 173 230 323 433 588 678 1079 1185 1386 3389", "to_the_nearest_spectators_Å": ["H4–H(l) 2.47"], "structure_Å": "O1 0.00 0.00 1.88; C2 0.11 -1.18 1.42; O3 -0.69 -2.10 1.99; H4 -0.68 -2.90 1.41; Ru(s) 0.16 0.75 -0.10; Ru(s) 1.41 -1.58 -0.12; H(l) 1.32 -4.01 2.34"}, "notes": ["Some of the clean face's values are from a cell of another width."], "run_times": ["a search for a fragment's layers with the learned potential PET-MAD (220 atoms): 4,286 s on 16 vCPUs (AMD EPYC).", "anneals by molecular dynamics, and relaxations with a learned potential, and not DFT (124 atoms): 98 s on one shared H100.", "relaxations with a learned potential, and not DFT, 2 runs (124 to 128 atoms): 2 s each on one shared H100.", "rev-vdW-DF2 relaxation of a slab in our DFT code, 10 runs (124 to 128 atoms): 243 to 1,386 s each on 16 vCPUs (AMD EPYC, Intel Xeon).", "rev-vdW-DF2 single point on a slab in our DFT code, with a search for lower electronic states, 4 runs (124 to 128 atoms): 75 to 1,983 s each on 16 vCPUs (AMD EPYC, Intel Xeon).", "a search for a fragment's poses with the learned potential PET-MAD (104 atoms): 789 s on 16 vCPUs (Intel Xeon).", "a search for a fragment's poses among spectators with the learned potential PET-MAD (128 atoms): 469 s on 16 vCPUs (AMD EPYC).", "r²SCAN+rVV10 single point on a slab in our DFT code, with a search for lower electronic states, 2 runs (124 to 128 atoms): 343 to 368 s each on 16 vCPUs (AMD EPYC).", "optB88-vdW single point on a slab in our DFT code, with a search for lower electronic states, 2 runs (124 to 128 atoms): 65 to 142 s each on 16 vCPUs (AMD EPYC).", "RPBE single point on a slab in our DFT code, with a search for lower electronic states, 2 runs (124 to 128 atoms): 57 to 129 s each on 16 vCPUs (AMD EPYC, Intel Xeon).", "rev-vdW-DF2 force constants of an adsorbate by finite differences in our DFT code (128 atoms): 824 s on 16 vCPUs (AMD EPYC)."]}